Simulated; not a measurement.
{"formula": "TlAlMo2O8", "space_group": "P-3m1", "property": "Raman spectrum", "method": {"name": "harmonic modes at Γ, from force constants, Born charges and Raman tensors by perturbation theory in r²SCAN, with Placzek's formula for a powder's areas at 532 nm and 300 K, off resonance", "program": "The DFT code, with our own scripts for the modes, their symmetries and their areas", "known_error": "In our tests on 40 insulators, half of 110 measured Raman lines were met within 1.4%, and nine in ten within 7%; the line of largest area was the one that is measured strongest in 8 of 10 crystals (whose spectra we took from memory), and no efficiency was set against a measured one."}, "notes": ["Strongest means of largest area. Widths aren't calculated, and a narrow line may stand taller.", "Only a few kinds of bond are examined in naming a mode's motion, so it may also stretch others.", "The vibrations are calculated without spin–orbit coupling, which can shift them with such heavy atoms.", "The remaining notes are on the crystal's structure and ground state.", "In a wide-gap oxide of Ti, V, Nb, Ta, Mo or W, the gap in r²SCAN is typically 0 to 15% below the measured edge of absorption, by our tests."], "caution": "Some of these results are doubtful; see the notes after them.", "values": {"lines_allowed_by_symmetry": 9, "strongest_line_cm-1": 373, "strongest_line_percent_of_area": 31, "strongest_line_efficiency_1e-9_per_cm_per_sr": 220, "total_efficiency_1e-9_per_cm_per_sr": 710, "lines": [{"frequency_cm-1": 49, "symmetry": "Eg", "area_percent_of_strongest": null, "kinetic_energy_and_motion": "O 76%, Mo 24%"}, {"frequency_cm-1": 160, "symmetry": "Eg", "area_percent_of_strongest": 21, "kinetic_energy_and_motion": "O 68%, Mo 32%"}, {"frequency_cm-1": 166, "symmetry": "A1g", "area_percent_of_strongest": 17, "kinetic_energy_and_motion": "Mo 78%, O 22%"}, {"frequency_cm-1": 345, "symmetry": "Eg", "area_percent_of_strongest": 41, "kinetic_energy_and_motion": "O 76%, Mo 24%"}, {"frequency_cm-1": 373, "symmetry": "Eg", "area_percent_of_strongest": 100, "kinetic_energy_and_motion": "O 99%"}, {"frequency_cm-1": 392, "symmetry": "A1g", "area_percent_of_strongest": 11, "kinetic_energy_and_motion": "O 97%"}, {"frequency_cm-1": 810, "symmetry": "Eg", "area_percent_of_strongest": 7, "kinetic_energy_and_motion": "O 81%, Mo 19%; stretches Mo–O"}, {"frequency_cm-1": 946, "symmetry": "A1g", "area_percent_of_strongest": 30, "kinetic_energy_and_motion": "O 83%, Mo 17%; stretches Mo–O"}, {"frequency_cm-1": 1013, "symmetry": "A1g", "area_percent_of_strongest": 98, "kinetic_energy_and_motion": "O 98%; stretches Mo–O"}], "optical_modes_by_where_symmetry_allows_them": {"Raman": "4A1g + 5Eg", "infrared": "5A2u + 6Eu", "neither Raman nor infrared": "A1u + A2g"}, "mean_electronic_permittivity": 3.26}, "structure": {"cell": {"a": 5.566, "c": 7.362}, "sites": [["Tl", "1a", 0, 0, 0], ["Al", "1b", 0, 0, 0.5], ["Mo", "2d", "1/3", "2/3", 0.2738], ["O", "2d", "1/3", "2/3", 0.0397], ["O", "6i", 0.1582, 0.8418, 0.3491]], "relaxed_in": "r²SCAN", "starting_structure": "a calculated one from the Materials Project"}, "ground_state": {"method": "r²SCAN", "program": "dft", "energy_above_hull_meV_per_atom": 0, "magnetic_order": "none"}, "notes_on_the_results": {"notes": ["Its lines under 50 cm⁻¹ aren't counted among the strongest, in the shares or in the efficiencies. They lie close to the laser's own line, and their areas go nearly as the inverse square of an unsure frequency. As calculated, and in percent of the strongest line above 50 cm⁻¹, the area is 162 at 49 cm⁻¹.", "The line at 1013 cm⁻¹ is 98% as strong as the strongest, so a small error could make them change places.", "For the three strongest lines above 50 cm⁻¹, the sites with at least 15% of the kinetic energy are: O2 (98%) in the Eg line at 373 cm⁻¹; O2 (97%) in the A1g line at 1013 cm⁻¹; O1 (43%), O2 (33%) and Mo (24%) in the Eg line at 345 cm⁻¹. An element's sites are numbered in the structure's order.", "The lowest frequency is too near zero to tell whether the crystal would distort, since for such a vibration a real one under 32 cm⁻¹ can't be told from an imaginary one.", "An imaginary mode, A2g at 22i cm⁻¹, isn't Raman-active, and so isn't among the lines.", "Its harmonic spectrum, by frozen waves, has a mode of 22i cm⁻¹ at A, so the crystal may distort at 0 K, and all of this is for the undistorted structure."]}, "run_times": {"this_property": ["r²SCAN DFPT Γ-point phonons, permittivity and Born charges with their ground state (12 atoms, 48 k-points, further k-points of its own for the field's response): 17 s on 16 vCPUs (Intel Xeon).", "r²SCAN DFPT Raman tensors and χ⁽²⁾ with their ground state (12 atoms, 3×3×3 k-mesh, 48-point k-mesh for the density and further k-points of its own for the field's response): 25 s on 16 vCPUs (AMD EPYC).", "Together these used 11 vCPU-minutes."]}}